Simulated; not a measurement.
{"formula": "BaCoBr4", "space_group": "I4_1/amd", "property": "orbital make-up of the electronic states", "method": {"name": "r²SCAN+U+rVV10 (U = 2.3 eV on Co), with Löwdin's projections of the states", "program": "our DFT code", "known_error": "In our tests on eleven compounds of Cr to Ni, VASP's U, which acts on other orbitals than our DFT code's, gave the d states 1 to 9 points more of the valence edge, in one made the lowest empty state another band's, and moved the d states' centre up by up to 0.4 eV and the anion's p down by up to 0.6 in the five where those were compared, while another choice of orbitals often changes a share by 10 to 60% of itself."}, "notes": ["Our DFT code projects the states on free atoms' orbitals, made orthogonal by Löwdin's method, and our own script averages over energy, so counts and shares are approximate.", "A shell's centre is the mean energy of the middle 80% of its filled states, over all its element's atoms, and its marks are the means around their 10% and 90% points. Its count includes its share of the bonds, so a formally empty shell has one too.", "Energies are from the valence-band top, and states are counted down to −12 eV, or −17 for Ba 5p and Br 4p. A shell may have gaps between its marks, so its centre is a mean and needn't be a level. Weight in a distant band can pull a mark far out, and the centre too.", "The U lowers the filled states of the shell that it acts on and raises the empty ones, so these figures depend on its size.", "The shares of the highest filled and the lowest empty state are means over any states that are degenerate with them. Those within 0.3 eV can differ, since a flatter band nearby can outweigh that state.", "The rest of the states lies in shells that aren't named, such as most elements' outer s, or in no orbital, as between the atoms. Most metals' empty p shells aren't projected on, so their neighbours' counts and shares take in part of that weight.", "The empty d shell of Ba is projected on for the shares, and not for the counts.", "The d shell of Ba is wide enough to take in part of the neighbours' states, so its weight in the filled states can be too high.", "These states are calculated without spin–orbit coupling, which would split Ba 5p and Br 4p.", "The remaining notes are on the crystal's structure and ground state.", "In our tests on five chlorides and bromides, the gap in r²SCAN with a U was up to 1.5 eV too narrow.", "r²SCAN+U+rVV10 can choose the wrong magnetic order, or give one to a crystal that really has none."], "caution": "The crystal's structure or ground state is in some doubt; see the notes after the results.", "values": {"filled_shells": {"Ba 5p": {"electrons_per_atom": 6.0, "centre_eV": -11.27, "lower_mark_eV": -11.7, "upper_mark_eV": -11.1}, "Co 3d": {"electrons_per_atom": 7.3, "centre_eV": -2.99, "lower_mark_eV": -4.5, "upper_mark_eV": -0.4}, "Br 4p": {"electrons_per_atom": 5.7, "centre_eV": -1.25, "lower_mark_eV": -2.9, "upper_mark_eV": -0.3}}, "shares_within_0.3_eV_of_the_valence_band_top_percent": {"Br 4p": 77, "Co 3d": 22, "Ba 5d": 1, "the rest": 1}, "shares_within_0.3_eV_of_the_conduction_band_bottom_percent": {"Co 3d": 84, "Br 4p": 9, "Ba 5d": 2, "the rest": 5}, "shares_of_the_highest_filled_state_percent": {"Br 4p": 76, "Co 3d": 22, "Ba 5d": 2}, "shares_of_the_lowest_empty_state_percent": {"Co 3d": 83, "Br 4p": 7, "Ba 5d": 4, "the rest": 6}}, "structure": {"origin_choice": 2, "cell": {"a": 10.104, "c": 8.616}, "sites": [["Ba", "4a", 0, 0.75, 0.125], ["Co", "4b", 0, 0.25, 0.375], ["Br", "16h", 0, 0.0662, 0.1973]], "relaxed_in": "r²SCAN+U+rVV10 (U = 2.3 eV on Co)", "starting_structure": "a calculated one from the Alexandria database"}, "ground_state": {"method": "r²SCAN+U+rVV10", "program": "our DFT code", "energy_above_hull_meV_per_atom": 72, "magnetic_order": "antiferromagnetic"}, "notes_on_the_results": {"notes": ["The highest energy at which Ba 5p holds most of the states is −11.10 eV, and the next band begins 6.55 eV above that.", "The remaining notes are on the crystal's structure and ground state.", "The electrons with a U may settle in several states, and this is the lowest that a search found in this cell."]}, "run_times": {"this_property": ["Our DFT code, r²SCAN+U+rVV10 single point with density of states, 2 runs (12 atoms, 4×4×4 k-mesh, 9×9×9 k-mesh for the density of states, spin-polarised): 2.3 to 2.4 min each on 16 vCPUs (Intel Xeon).", "Of these, the runs added for the analysis of the shells (methods run: r²SCAN+U+rVV10) used 39 vCPU-minutes.", "Of these, the runs added for the analysis of the band edges (methods run: r²SCAN+U+rVV10) used 37 vCPU-minutes.", "A calculation may also rest on runs that weren't added for it."]}}